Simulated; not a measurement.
{"formula": "Hf2MoFe3", "space_group": "R-3m", "property": "electric field gradients and quadrupole couplings", "method": {"name": "r²SCAN", "program": "dft", "known_error": "In our tests on 74 crystals, none a known magnet or with a U, 83 quadrupole couplings lay typically 10% from the measured ones, but small ones can be far off, and in four salts with nearly degenerate d orbitals Fe's Mössbauer splittings were mostly 1.6 to 3 times too large."}, "notes": ["The gradients are for atoms at rest. Vzz is the tensor's principal value of largest size. A coupling is the size of eQVzz/h, for the isotope's tabulated quadrupole moment Q (Stone, IAEA, INDC(NDS)-0833, 2021).", "Spin–orbit coupling is left out, which can move the gradients at and beside Hf. In our tests it moved some heavy elements' by next to nothing, and Bi's in Bi₂Se₃ by over half.", "The gradients are those of the magnetic state, whose order, uneven filling of the orbitals or slight distortion can give a site a gradient or an asymmetry that the structure's symmetry forbids. Where it makes a site's atoms differ, the largest is given. An NQR line leaves out the hyperfine field of that order, which would split it.", "The remaining notes are on the crystal's structure and ground state.", "r²SCAN puts the magnetic metals Cr, Fe and Co too low in energy beside many of their compounds, so one that has been made can seem unstable, most of all where that element is among its competing phases.", "r²SCAN can give a metal moments that are too large, or that the real one lacks, and can choose the wrong order."], "caution": "Some of these results are doubtful; see the notes after them.", "values": {"sites": {"Hf": {"Vzz_1e21_V_per_m2": 4.81, "asymmetry": 0.0, "Vzz_axis": "along c (towards a neighbouring Hf)", "isotope": "177Hf", "quadrupole_coupling_size_MHz": 392, "highest_NQR_line_MHz": 84.0}, "Mo": {"Vzz_1e21_V_per_m2": -2.75, "asymmetry": 0.0, "isotope": "95Mo", "quadrupole_coupling_size_MHz": 1.46, "highest_NQR_line_MHz": 0.439}, "Fe": {"Vzz_1e21_V_per_m2": -2.98, "asymmetry": 0.19}}}, "structure": {"cell": {"a": 5.05, "c": 12.481}, "sites": [["Hf", "6c", 0, 0, 0.376], ["Mo", "3a", 0, 0, 0], ["Fe", "9d", 0.5, 0, 0.5]], "relaxed_in": "r²SCAN", "starting_structure": "a calculated one from the Alexandria database"}, "ground_state": {"method": "r²SCAN", "program": "dft", "energy_above_hull_meV_per_atom": 87, "magnetic_order": "antiferromagnetic"}, "notes_on_the_results": {"notes": ["At Mo and Fe, a coarser mesh of k-points may change the gradient by up to a quarter, or by 0.04 × 10²¹ V/m² where it is small."]}, "run_times": {"this_property": ["r²SCAN single point with electric field gradients, 2 runs (12 atoms, spin-polarised): 17 s (500 k-points) and 37 s (1,323 k-points) on 16 vCPUs (AMD EPYC)."]}}